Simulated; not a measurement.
{"formula": "GdAu2Zn3", "space_group": "P6/mmm", "property": "optical response and colour of a metal", "method": {"name": "r²SCAN", "program": "dft", "known_error": "In our tests on 21 metals, its reflectance near 633 nm missed the measured one by 4 percentage points in the median, but by 19 to 28 in copper, TiN and AuAl₂, and in an earlier test by 38 in VN."}, "notes": ["The spectrum is that of independent particles, without local fields or spin–orbit coupling. The free electrons' damping isn't calculated, but taken as 0.1 eV. The transitions between bands are smeared by 0.1 eV, and their lifetimes, which would smooth peaks and dips, are left out.", "A reflectance is a flat surface's at normal incidence, and the colour is that of its mirror reflection in daylight. They and ε are means over polarisations. The film is free-standing and has that mean ε, and the sunlight is AM1.5G. The sphere is far smaller than the wavelength, and a value for a range is a mean over photon energy. The dip is the lowest clear local minimum from 390 to 750 nm, and its place is only rough.", "r²SCAN puts the filled d bands of Au too high, so any transitions from them begin too low, in a true metal by some tenths of an eV. These are the figures of the magnetic order that is given, and can change much with that order. The plasma energy and colour can be far off if the moments are false. r²SCAN misplaces the f levels of Gd, so the transitions from or to them are unreliable.", "The lowest plasmon is taken as the first energy at which ε₁ rises through zero with an ε₂ under 2, or under 5 if that zero is sharp. The strongest peak of energy loss can lie far higher. Over 8 eV ε₁ often grazes zero, so the plasmon can be many eV wide, and another zero could have counted. Its energy hasn't been tested against measurement.", "The remaining notes are on the crystal's structure and ground state.", "r²SCAN can choose the wrong magnetic order in a metal."], "caution": "The crystal's structure or ground state is in some doubt; see the notes after the results.", "values": {"unscreened_plasma_energy_of_free_electrons_eV": 5.33, "least_unscreened_plasma_energy_over_polarisations_eV": 4.74, "polarisation_of_plasmon_and_onset": "along c", "lowest_plasmon_eV": 10.71, "interband_onset_eV": null, "reflectance_percent": {"450 nm": 44, "550 nm": 53, "633 nm": 62, "650 nm": 63}, "permittivity_at_633_nm": {"ε1": -8.0, "ε2": 12}, "dip_in_reflectance": {"wavelength_nm": 430, "reflectance_percent": 42}, "interband_ε2": {"0.5 eV": 90, "0.75 eV": 64, "1 eV": 33, "1.25 eV": 21, "1.5 eV": 17, "2 eV": 12, "3 eV": 11, "5 eV": 8.0}, "plasmonic_quality_−ε1/ε2_at_633_nm": 0.65, "colour_CIELAB": {"L*": 78, "a*": 5, "b*": 10, "C*": 11}, "sunlight_absorbed_by_an_opaque_piece_percent": 34, "daylight_through_a_10_nm_film_percent": 38, "width_of_hyperbolic_range_eV": 0.0, "absorption_of_a_small_sphere_in_water_um2_per_um3": {"400 to 700 nm": 23, "700 to 1350 nm": 4.6}, "mean_interband_ε2_from_800_to_2500_nm": 42}, "structure": {"cell": {"a": 5.331, "c": 4.419}, "sites": [["Gd", "1a", 0, 0, 0], ["Au", "2c", "1/3", "2/3", 0], ["Zn", "3g", 0.5, 0, 0.5]], "relaxed_in": "r²SCAN", "starting_structure": "a calculated one from the Open Quantum Materials Database"}, "ground_state": {"method": "r²SCAN", "program": "dft", "energy_above_hull_meV_per_atom": 0, "magnetic_order": "ferromagnetic", "kind_of_order_is_decided_in_this_method": false}, "notes_on_the_results": {"notes": ["The free electrons' plasma energy is 5.33 eV (4.7 across c and 6.4 along c). The plasmon is given for light polarised along c, where the crystal conducts best. That polarisation's ε₁ first rises through zero at 2.84 eV, but with an ε₂ of 9.7 that is too damped to count as a plasmon. The lowest zero that is sharp, or has little loss, is the plasmon at 10.71 eV.", "For light polarised along c, the ε₂ of the transitions between bands is already over 1 at 0.3 eV, the lowest energy that is looked at, so no onset is given. A clear window, in which it stays under 1 just above the plasmon, is looked for only where the plasmon lies under 5 eV.", "At 633 nm, depending on the polarisation, it reflects 63% across c and 60% along c, a contrast of 3 points.", "The absorption of a small sphere of it in water has no strong, clear peak between 0.5 and 5 eV, but rises to 66 μm² per μm³ by 5 eV. The sphere's plasmon needs ε₁ near −3.5 and a small ε₂.", "From 2.93 eV to 3.82 eV, ε₁ is negative for one polarisation and positive for another, and that is the widest of several such stretches. But to count as hyperbolic it has to be larger in size than ε₂ in both, and no such range is 0.05 eV wide. Within that stretch it comes nearest at 3.69 eV, where ε is −0.92 + 8.2i across c and 1.4 + 12i along c.", "The remaining notes are on the crystal's structure and ground state.", "The magnetic order is undecided, since the lowest states are too close to rank with confidence."]}, "run_times": {"this_property": ["r²SCAN single point with independent-particle optics (6 atoms, 1,200 k-points, 96 bands, k·p interpolation between the k-points, spin-polarised): 2.6 min on 4 vCPUs (Intel Xeon)."]}}